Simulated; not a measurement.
{"formula": "AgHfGe2O7", "space_group": "C2", "property": "phonon spectrum", "method": {"name": "harmonic phonons by finite displacements in r²SCAN", "program": "Our DFT code for the forces and phonopy 4.13 for the interpolation, with our own scripts for the force constants and sums", "known_error": "In our tests of r²SCAN, 11 of 136 crystals with a measured structure had an imaginary mode, and in 7 crystals whose lowest mode was at 20i to 73i cm⁻¹, VASP's lay within 9 cm⁻¹ of it."}, "notes": ["The force constants are from frozen waves at 6 distinct wavevectors, on a superlattice that is at least 9 Å across.", "The LO–TO splitting is from Born charges and ε∞ found by perturbation theory in our DFT code with PBEsol+U, on the crystal as relaxed in PBEsol+U, with a U of 5 eV on Ag, so the longitudinal modes and the highest frequency are less sure than the rest.", "The optical frequencies at Γ are without the shift of the longitudinal modes.", "The zone's boundary is listed only where a wave doubles the cell.", "The dispersion's lines are in the reciprocal axes of the conventional cell, and run from Γ up to the wave that doubles the primitive cell. A point with * is interpolated, which is least sure for the lowest branches, and can make a real mode imaginary. At ζ = 0 the longitudinal modes have their shift for that direction. On a superlattice under 10 Å across, a low mode with * can be off by half or more, as one was in our test of HfVGe. A mode with * that lies below the lowest calculated one may be the interpolation's own error.", "A negative frequency is an imaginary one.", "Wavevectors q are in the reciprocal axes of the conventional cell. After ≡ comes the shortest equivalent one.", "The values leave out spin–orbit coupling.", "The remaining notes are on the crystal's structure and ground state.", "r²SCAN can choose the wrong magnetic order, or give one to a crystal that really has none."], "caution": "Some of these results are doubtful; see the notes after them.", "values": {"has_imaginary_modes": true, "most_imaginary_frequency_cm-1": -29, "most_imaginary_at": "Γ", "highest_frequency_cm-1": 934, "optical_frequencies_at_gamma_cm-1": [-29, 95, 107, 120, 133, 141, 163, 183, 216, 224, 242, 271, 273, 299, 317, 336, 340, 358, 409, 415, 461, 486, 518, 704, 722, 740, 760, 839, 907, 918], "highest_longitudinal_frequency_at_gamma_cm-1": 930, "frequencies_at_zone_boundary_cm-1": {"q = (1, 0, 0) ≡ (0, 1, 0)": [-23, 73, 105, 106, 114, 131, 132, 145, 180, 182, 195, 197, 218, 242, 246, 276, 294, 301, 332, 350, 360, 421, 428, 435, 493, 559, 709, 731, 757, 807, 837, 920, 922], "q = (0, 0, 1/2)": [-16, 80, 84, 111, 122, 125, 131, 137, 160, 171, 196, 207, 221, 235, 237, 250, 310, 329, 341, 351, 371, 411, 424, 458, 502, 513, 729, 730, 758, 791, 869, 905, 928], "q = (1, 0, 1/2) ≡ (0, 1, 1/2)": [-4, 67, 87, 88, 88, 94, 129, 139, 140, 183, 186, 227, 229, 245, 249, 252, 278, 332, 339, 354, 368, 420, 431, 442, 470, 536, 718, 730, 745, 752, 873, 900, 926], "q = (1/2, 1/2, 0)": [24, 55, 86, 99, 103, 117, 131, 134, 154, 164, 191, 209, 228, 240, 259, 288, 304, 317, 325, 342, 357, 416, 434, 466, 494, 541, 714, 730, 753, 785, 839, 914, 934], "q = (1/2, 1/2, 1/2)": [27, 62, 77, 94, 108, 114, 131, 136, 156, 169, 196, 208, 220, 233, 250, 288, 298, 322, 338, 343, 373, 418, 449, 452, 471, 524, 712, 727, 756, 771, 869, 898, 931]}, "dispersion_cm-1": {"(ζ, 0, 0)": {"ζ = 0": [0, 0, 0, 23, 97, 107, 133, 135, 141, 168, 183, 220, 224, 255, 273, 293, 299, 317, 335, 344, 358, 415, 417, 486, 502, 518, 707, 740, 760, 763, 839, 907, 929], "ζ = 1/2*": [23, 69, 83, 99, 103, 120, 121, 137, 149, 160, 187, 216, 235, 242, 262, 288, 311, 319, 324, 341, 354, 418, 435, 461, 489, 545, 717, 729, 757, 783, 840, 914, 929], "ζ = 1": [-23, 73, 105, 106, 114, 131, 132, 145, 180, 182, 195, 197, 218, 242, 246, 276, 294, 301, 332, 350, 360, 421, 428, 435, 493, 559, 709, 731, 757, 807, 837, 920, 922]}, "(0, ζ, 0)": {"ζ = 0": [-29, 0, 0, 0, 95, 107, 120, 134, 141, 163, 191, 216, 229, 242, 271, 273, 299, 319, 336, 340, 367, 409, 433, 461, 504, 541, 704, 722, 750, 784, 839, 918, 930], "ζ = 1/3*": [-32, 34, 51, 74, 107, 115, 124, 133, 138, 165, 197, 213, 221, 245, 268, 272, 294, 313, 340, 341, 366, 409, 434, 455, 502, 545, 707, 723, 752, 788, 838, 920, 929], "ζ = 1/2*": [-30, 50, 71, 100, 113, 125, 126, 133, 141, 167, 203, 210, 215, 246, 262, 276, 290, 307, 339, 344, 364, 410, 434, 449, 499, 549, 708, 725, 754, 793, 838, 921, 927], "ζ = 1": [-23, 73, 105, 106, 114, 131, 132, 145, 180, 182, 195, 197, 218, 242, 246, 276, 294, 301, 332, 350, 360, 421, 428, 435, 493, 559, 709, 731, 757, 807, 837, 920, 922]}, "(0, 0, ζ)": {"ζ = 0": [-18, 0, 0, 0, 96, 107, 120, 133, 141, 163, 183, 224, 235, 249, 273, 283, 317, 319, 335, 340, 358, 409, 415, 464, 486, 518, 721, 740, 760, 782, 870, 907, 918], "ζ = 1/8*": [-23, 22, 39, 52, 98, 110, 121, 137, 140, 161, 186, 220, 236, 247, 268, 278, 318, 321, 333, 344, 359, 411, 416, 463, 489, 518, 721, 739, 760, 784, 870, 907, 920], "ζ = 1/4*": [-20, 50, 63, 94, 107, 114, 122, 136, 149, 157, 192, 210, 236, 242, 258, 266, 319, 320, 334, 351, 363, 412, 418, 460, 495, 516, 723, 737, 758, 787, 869, 906, 924], "ζ = 1/2": [-16, 80, 84, 111, 122, 125, 131, 137, 160, 171, 196, 207, 221, 235, 237, 250, 310, 329, 341, 351, 371, 411, 424, 458, 502, 513, 729, 730, 758, 791, 869, 905, 928]}}, "density_of_states": {"bin_width_cm-1": 50, "percent_of_modes": [3, 7, 14, 7, 11, 7, 10, 4, 7, 5, 3, 0, 0, 0, 7, 5, 1, 2, 6], "percent_imaginary": 1.1}, "mean_frequency_cm-1": null, "zero_point_energy_meV_per_atom": null, "vibrational_entropy_J_per_K_mol_atoms": null, "isochoric_heat_capacity_J_per_K_mol_atoms": null}, "structure": {"cell": {"a": 6.938, "b": 8.704, "c": 4.951, "beta": 103.75}, "sites": [["Ag", "2a", 0, 0, 0], ["Hf", "2a", 0, 0.6175, 0], ["Ge", "4c", 0.2094, 0.2885, 0.4142], ["O", "2b", 0, 0.2089, 0.5], ["O", "4c", 0.107, 0.8026, 0.2749], ["O", "4c", 0.164, 0.4654, 0.2548], ["O", "4c", 0.2449, 0.6479, 0.8193]], "relaxed_in": "r²SCAN", "starting_structure": "a calculated one from the Open Quantum Materials Database"}, "ground_state": {"method": "r²SCAN", "program": "our DFT code", "energy_above_hull_meV_per_atom": 65, "magnetic_order": "antiferromagnetic"}, "notes_on_the_results": {"notes": ["There are imaginary modes at 4 of the 6 wavevectors that were calculated. The lowest calculated mode is 29i cm⁻¹ at Γ. It has 75% of its kinetic energy on Ag, 11% on O and 11% on Ge. Ag moves furthest. So the crystal would distort at 0 K, unless zero-point motion prevents it. Heat can make such a structure stable, which harmonic phonons can't show.", "The sums over the modes don't count as values, since they need every mode to be real. With every imaginary mode, which is 1.2% of all, taken as a real one of the same size, the sums over the zone give a mean frequency of 367 cm⁻¹, a zero-point energy of 68.3 meV per atom, and at 298 K an entropy of 22.5 and a heat capacity of 18.7 J/(K·mol of atoms). The lowest gap in the spectrum runs from 373 to 409 cm⁻¹.", "The forces are those of its calculated antiferromagnetic order at 0 K.", "The remaining notes are on the crystal's structure and ground state.", "Without a U, the gap in r²SCAN of a compound with moments on an open d shell can be several times too narrow."]}, "run_times": {"this_property": ["Our DFT code, r²SCAN single point, 155 runs (spin-polarised): from 16 s (22 atoms, 192 k-points) to 4.5 min (44 atoms, 96 k-points) on 16 vCPUs, summing to 4.1 h.", "Our DFT code, PBEsol+U single point, 4 runs (22 atoms, spin-polarised): from 23 s (20 k-points, light settings) to 38 s (36 k-points) on 4 vCPUs (Intel Xeon), summing to 2.0 min.", "Our DFT code, PBEsol+U single point, 2 runs (22 atoms, spin-polarised): 13 s (160 k-points) and 26 s (144 k-points) on 16 vCPUs.", "Our DFT code, PBEsol+U search for the lowest filling of the orbitals, 2 runs (22 atoms, 12 k-points, spin-polarised, light settings): 16 to 19 s each on 4 vCPUs (Intel Xeon).", "Our DFT code, PBEsol+U relaxation (22 atoms, 60 k-points, spin-polarised, 6 steps): 16 s on 16 vCPUs (AMD EPYC).", "Our DFT code, PBEsol+U single point with band energies, 3 runs (22 atoms, 144 k-points, spin-polarised): from 20 s (bands at 65 k-points) to 37 s (bands at 151 k-points) on 16 vCPUs, summing to 87 s.", "Our DFT code, PBEsol+U DFPT permittivity and Born charges with their ground state (22 atoms, 80 k-points, further k-points of its own for the field's response, spin-polarised): 40 s on 16 vCPUs (AMD EPYC).", "phonopy, phonon spectrum and thermal properties from given force constants (11 atoms): 8 s on 4 vCPUs (Intel Xeon).", "phonopy, phonon density of states from given force constants (11 atoms): 4 s on 4 vCPUs (Intel Xeon).", "phonopy, phonon dispersion from given force constants (11 atoms): 1 s on 4 vCPUs (Intel Xeon).", "Together these used 66 vCPU-hours."]}}